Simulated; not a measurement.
{"formula": "LiRhTiO4", "space_group": "Imma", "property": "effective masses", "method": {"name": "r²SCAN without spin–orbit coupling or phonons, as the bare bands' conductivity masses, averaged over each edge's carriers at 300 K", "program": "The DFT code and BoltzTraP2 26.3.1", "known_error": "We have no test on the edges of a gap that may lie between d levels, whose masses depend strongly on the functional."}, "notes": ["A carrier's mass is the harmonic mean over directions.", "The distance to the next band is the least at one k-point, among the states within 0.1 eV of the edge.", "Coordinates of k are in the reciprocal axes of the conventional cell.", "The remaining notes are on the crystal's structure and ground state.", "In our tests on compounds of Rh, Ir, Pd, Pt or Au with oxygen or a halogen, the gap in r²SCAN was typically 30 to 50% narrower than HSE06's, which may itself be too wide."], "caution": "Some of these results are doubtful; see the notes after them.", "values": {"electron_mass_mₑ": 2.6, "electron_masses_by_direction_mₑ": {"along a": 1.3, "along b": 3.6, "along c": 9.7}, "electron_density_of_states_mass_mₑ": 4.8, "effective_density_of_conduction_states_at_300_K_per_cm3": 2.6e+20, "conduction_bottom_at": "zone-boundary point k = (0, 0, 1)", "distance_to_the_next_conduction_band_eV": 0.02, "hole_mass_mₑ": 1.9, "hole_masses_by_direction_mₑ": {"along b": 1.3, "along c": 1.9, "along a": 3.9}, "hole_density_of_states_mass_mₑ": 2.0, "effective_density_of_valence_states_at_300_K_per_cm3": 7e+19, "valence_top_at": "zone-boundary point k = (0, 0, 1)", "distance_to_the_next_valence_band_eV": 0.09}, "structure": {"cell": {"a": 5.918, "b": 6.11, "c": 8.186}, "sites": [["Li", "4e", 0, 0.25, 0.6296], ["Rh", "4a", 0, 0, 0], ["Ti", "4c", 0.25, 0.25, 0.25], ["O", "8h", 0, 0.0346, 0.2504], ["O", "8i", 0.2295, 0.25, 0.0106]], "relaxed_in": "r²SCAN", "starting_structure": "a calculated one from the Materials Project"}, "ground_state": {"method": "r²SCAN", "program": "dft", "energy_above_hull_meV_per_atom": 0, "magnetic_order": "none"}, "notes_on_the_results": {"notes": ["The gap of these bands, 1.38 eV, is well under HSE06's with spin–orbit coupling, 2.76, but HSE06 can overstate the gaps of such compounds, so either may be the nearer."]}, "run_times": {"this_property": ["r²SCAN single point with band energies (14 atoms, 4×4×4 k-mesh, bands at 64 k-points): 6 s on 4 vCPUs (AMD EPYC).", "r²SCAN single point with band energies, 4 runs (14 atoms, 4×4×4 k-mesh): from 10 s (bands at 273 k-points) to 29 s (bands at 320 k-points) on 16 vCPUs (Intel Xeon), summing to 73 s.", "BoltzTraP2, band interpolation and Boltzmann transport (14 atoms, 5 bands, 566 irreducible k-points): 7 s on 4 vCPUs (AMD EPYC).", "Together these used 20 vCPU-minutes."]}}